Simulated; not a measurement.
{"formula": "Eu2AmTaO6", "space_group": "P2_1/c", "property": "band gap", "method": {"name": "HSE06, without phonons or spin–orbit coupling", "program": "our DFT code", "known_error": "In our tests on three rock-salt chalcogenides of divalent europium, HSE06's gap was 1 to 1.5 eV narrower than the measured one, and we have no test on its other compounds."}, "notes": ["The least direct gap is taken within one spin.", "With divalent europium this gap depends on the code: VASP's is usually about 0.3 eV narrower than our DFT code's.", "With americium this gap may depend on the code: in our one test, of its diiodide, VASP's was 0.4 eV narrower than our DFT code's.", "HSE06 with spin–orbit coupling isn't set up here for magnets.", "Spin–orbit coupling, which is left out, splits a partly filled f shell, and may change this gap markedly.", "Coordinates of k are in the reciprocal axes of the conventional cell.", "The remaining notes are on the crystal's structure and ground state.", "Nearly all the compounds of Am from which the hull is built are copies of like elements' compounds, so a missing competing phase is likelier than usual.", "r²SCAN can make the volume of a compound of divalent Eu 5% too small.", "A partly filled 5f shell has several states in r²SCAN, and a calculation can end in one that is up to 0.1 eV per atom above the lowest, with another gap and another ranking of the magnetic orders. In our tests against measurement, r²SCAN bound trivalent americium too weakly, by about 0.8 eV for each Am atom, and tetravalent by 0.4. So it can make americium divalent where it really isn't.", "The ground state's moments on americium are the spins alone, without the orbital moments that spin–orbit coupling brings. In trivalent americium, the usual kind, the orbital moment cancels the spin, so americium may really have no moment.", "r²SCAN can choose the wrong magnetic order, or give one to a crystal that really has none."], "values": {"band_gap_eV": 1.15, "gap_type": "indirect", "valence_top_at": "Γ", "conduction_bottom_at": "zone-boundary point k = (0.5, 0, 0)", "least_direct_gap_eV": 1.21, "least_direct_gap_at": "zone-boundary point k = (0.5, 0, 0)", "band_gap_with_spin_orbit_eV": null}, "structure": {"cell": {"a": 5.796, "b": 5.989, "c": 10.115, "beta": 124.53}, "sites": [["Eu", "4e", 0.2656, 0.0542, 0.748], ["Am", "2a", 0, 0, 0], ["Ta", "2d", 0.5, 0, 0.5], ["O", "4e", 0.1615, 0.0446, 0.2754], ["O", "4e", 0.2796, 0.6828, 0.0567], ["O", "4e", 0.3936, 0.2238, 0.0666]], "relaxed_in": "r²SCAN", "starting_structure": "a guess, made by putting other elements into another crystal's structure, with its cell estimated from like compounds, by learned potentials and a fit to DFT's volumes"}, "ground_state": {"method": "r²SCAN", "program": "our DFT code", "energy_above_hull_meV_per_atom": 7, "band_gap_eV": 0.12, "band_gap_with_spin_orbit_eV": 0.0, "magnetic_order": "ferromagnetic"}, "notes_on_the_results": {"notes": ["Both edges belong to the majority spin.", "The remaining notes are on the crystal's structure and ground state.", "r²SCAN puts europium's filled 4f states too high, so the real gap may be much wider than r²SCAN's. r²SCAN puts the filled 5f levels of americium too high and the empty ones too low, so the real gap may be much wider than r²SCAN's, as it was by 1.5 to 2 eV in our tests of three dioxides."]}, "run_times": {"this_property": ["Our DFT code, HSE06 single point with band energies, 2 runs (20 atoms, 24 k-points, bands at 6 k-points, spin-polarised): 14 to 17 min each on 16 vCPUs (Intel Xeon).", "Our DFT code, PBEsol+U single point, 2 runs (20 atoms, 8 k-points, spin-polarised): 18 to 61 s each on 4 vCPUs (Intel Xeon).", "Our DFT code, PBEsol+U search for the lowest filling of the orbitals (20 atoms, 8 k-points, spin-polarised, light settings): 3.8 min on 4 vCPUs (Intel Xeon).", "Together these used 8.8 vCPU-hours."]}}